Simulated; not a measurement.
{"subject": "Diffusion of one Al adatom on Si(100)-(2×1), with one Cl on each dimer atom", "series": ["Adatoms on Si(100)-(2×1), with one Cl on each dimer atom, in which the adatom changes"], "substrate": "The cell has Cl₈H₁₆Si₅₆ and one adatom, in 10.87 × 10.87 Å at 90°, and is 26.4 Å high. The slab was cut from the bulk crystal, with 7 atomic layers and an H-capped back. The lowest 2 layers and their H are held. Its lattice constants are r²SCAN+rVV10's. The clean slab was relaxed in each semilocal method, also from one random shake, which found nothing lower by over 0.02 eV.", "method": {"r²SCAN+rVV10": "Plane-wave PAW in the DFT code, with a cutoff of 510 eV (the middle of a smooth one), 2 × 2 k-points shifted off Γ, Gaussian smearing of 0.01 eV extrapolated to zero, and a dipole correction. Spin is collinear, with a free moment. Each site and saddle is converged to 0.03 eV/Å on DFT's own forces, and each saddle's DFT curvature along its path is negative or nearly zero, unless a doubt says otherwise. Forces had an SCF tolerance of 1e-6 eV an atom, which is looser than the default. Each energy had the default, and the program's search for lower electronic states.", "rev-vdW-DF2": "Converged in the same way in the same cell, with a cutoff of 510 eV. Its points began at r²SCAN+rVV10's, and it had no search of its own for other sites or paths.", "PBEsol": "Converged in the same way in the same cell, with a cutoff of 510 eV. Its points began at r²SCAN+rVV10's, and it had no search of its own for other sites or paths.", "HSE06+D3(BJ)": "Single points on r²SCAN+rVV10's structures, at 510 eV, with the search for lower electronic states. D3 has its published weights, under which its coefficients can jump along a path, so the barriers are HSE06's without it. Only each route's highest saddle was repeated.", "search": "The learned potential PET-MAD-S v1.6.0, corrected to this case's 29 r²SCAN+rVV10 points, proposed the structures. From 14 unlike places it found 3 sites and traced 5 paths between sites. Exchange with the surface's atoms isn't covered. Every energy here is DFT's, but which sites a saddle joins, and the stability of each point in other directions, rest on that corrected potential. Two uncorrected potentials also relaxed starts on and between the surface's caps. DFT tried 4 proposals of theirs, which gave no site under the lowest until then. Further rounds let routes stop at minima beneath the surface that lie above the lowest site, but DFT converged no lower route, so the sites and routes are the earlier rounds'.", "left_out": "The energies have no zero-point or thermal part, and no spin–orbit coupling. The cell is neutral, and the surface has no defects but those named."}, "known_errors": ["Against 87 measured barriers on flat faces, mostly of metals, r²SCAN+rVV10's median error is 26% (0.08 eV), more often too high than too low, which misses our mark of 20%. Between cases that share an adatom or a substrate and differ by over 0.1 eV, it has the right order in 169 of 186 pairs, with a mean error of 47% of the mean difference. The measurements have errors too, and those of different laboratories sometimes differ severalfold. Only 9 of them aren't on metals (Ge(001), Si(001), TiO2(110), graphene), and there the median error is 31% (0.09 eV), or 26% in PBEsol.", "Against 26 measured adsorption energies of metal atoms, nearly all on metals, r²SCAN+rVV10's median error is 26% (0.53 eV; always guessing the measured median gives 15%), and it binds too strongly in 21. That misses our mark of 10%.", "A harder search from other starts, begun on another potential, was made for 19 random cases of this sort (4 slower ones, on the less symmetric faces above all, had not ended, and may do worse). It changed 1 of 18 barriers by over 0.03 eV (+0.12 eV), and 3 more had a value in only one of the searches. Rearranged structures are only met by chance, and it met one over 0.1 eV below the usual search's lowest in 4 of those cases. In one its lowest site was 0.1 eV (3%) lower.", "Thicker or wider slabs of this sort weren't tried with an adatom."], "meanings": "An adsorption energy is from the clean slab and the free atom, and is negative where the atom binds. A barrier for hopping is the highest saddle on the lowest route that was found from the adatom's lowest site to a copy of it, less that site's energy. A structure counts as rearranged, and not as a site, if an atom of the slab has left its place, or if the adatom lies over 2 Å below where it would touch the slab from above (by covalent radii). The capping Cl isn't counted in that height, so a site may lie between the caps or under them. At a site no such Cl has come off the slab.", "doubts": ["Some of these results are doubtful; see the notes after them."], "energies_eV": {"barrier for hopping, in the easiest direction": {"r²SCAN+rVV10": 0.37, "rev-vdW-DF2": 0.332, "PBEsol": 0.638, "HSE06": 0.274}, "adsorption energy": {"r²SCAN+rVV10": -1.709, "rev-vdW-DF2": -1.82, "PBEsol": -2.362, "HSE06+D3(BJ)": -1.888}, "adsorption energy in the rearranged structure": {"r²SCAN+rVV10": -2.498}}, "agreement_between_methods": ["The barrier for hopping spans 0.364 eV among these 4 methods, or 90% of their mean size.", "The adsorption energy spans 0.653 eV among these 4 methods, or 34% of their mean size.", "They agree on the sign of each energy that more than one of them gives."], "rates_per_second": {"about": "At 25, 100, 250 and 400 °C, for crossing one copy of that saddle from the site that its barrier counts from, by transition-state theory with no tunnelling or recrossing. Every method takes r²SCAN+rVV10's prefactors, which treat the adatom alone, on a held slab, as a quantum harmonic oscillator. The prefactors haven't been checked against measurements, and an error of 0.1 eV in a barrier changes a rate 49-fold at 25 °C and 5.6-fold at 400 °C.", "hopping, in the easiest direction": {"prefactor": "1.1e12, 1.1e12, 1.1e12, 1.1e12 (from vibrations of 2.5, 2.9 and 4.2 THz at the site, and 4.6 and 5.8 THz across the saddle)", "r²SCAN+rVV10": "6.1e5, 1.1e7, 3.0e8, 1.9e9", "rev-vdW-DF2": "2.7e6, 3.6e7, 7.1e8, 3.7e9", "PBEsol": "1.8e1, 2.7e3, 8.0e5, 1.9e7", "HSE06": "2.6e7, 2.2e8, 2.6e9, 9.9e9", "fastest_over_slowest": "1.4e6, 8.2e4, 3.2e3, 5.3e2"}}, "routes_in_r²SCAN+rVV10": {"barrier for hopping, in the easiest direction": "Routes of this height span the whole plane. On the corrected potential one of them has 4 moves, of 2.0, 3.8, 3.9 and 2.0 Å, and advances by (-5.4, 5.4) Å."}, "sites_and_saddles_in_r²SCAN+rVV10": {"lowest site": {"nearest_neighbours_A": "1 Cl at 2.82, 1 Cl at 2.83, 1 Cl at 2.90, 1 Cl at 2.91, 1 Si at 2.92, 1 Si at 2.97, 2 Si at 3.44, 2 Si at 3.50", "height_over_the_clean_slab's_outermost_atom_A": -0.96, "most_displaced_atom_of_the_slab": "Si, by 0.11 Å", "adatom's_Bader_charge_e": 0.94, "adatom's_Hirshfeld_moment_muB": 0.0, "atoms_around_the_adatom_A": "Al 0.00 0.00 0.00; Cl -0.04 -2.67 0.92; Cl 2.68 0.04 0.92; Cl -2.75 0.02 0.92; Cl -0.01 2.76 0.93; Si 1.36 -1.36 -2.20; Si -1.42 1.43 -2.19; Si 0.48 -3.23 -1.07; Si 3.23 -0.48 -1.07; Si -3.29 0.55 -1.06; Si -0.54 3.29 -1.06; Si -0.03 0.04 -3.52"}, "saddle of the hop": {"energy_over_the_lowest_site_eV": 0.37, "nearest_neighbours_A": "2 Cl at 2.50", "height_over_the_clean_slab's_outermost_atom_A": 1.56, "most_displaced_atom_of_the_slab": "Si, by 0.20 Å", "adatom's_Hirshfeld_moment_muB": 0.0, "adatom's_rough_share_of_the_motion_along_the_path": 0.97, "atoms_around_the_adatom_A": "Al 0.00 0.00 0.00; Cl 1.26 1.42 -1.64; Cl -1.41 -1.26 -1.64; Si 0.71 2.00 -3.69; Si -2.00 -0.72 -3.69; Cl 3.96 -1.25 -1.58; Cl 1.25 -3.96 -1.58"}, "rearranged structure": {"energy_over_the_lowest_site_eV": -0.789, "nearest_neighbours_A": "1 Cl at 2.07, 1 Si at 2.39, 1 Si at 2.46", "height_over_the_clean_slab's_outermost_atom_A": -0.29, "most_displaced_atom_of_the_slab": "Cl, by 2.56 Å, with its neighbours 1 Al at 2.07 Å", "adatom's_Bader_charge_e": 2.08, "adatom's_Hirshfeld_moment_muB": 0.06, "cell's_moment_muB": 1.0, "highest_filled_and_lowest_empty_level_at_the_sampled_k_points_from_the_vacuum_eV": {"r²SCAN+rVV10": [-6.01, -4.93]}, "atoms_around_the_adatom_A": "Al 0.00 0.00 0.00; Cl -0.08 0.15 2.07; Si 1.30 -1.32 -1.51; Si -1.40 1.37 -1.49; Cl -2.63 2.60 -0.34; Si 2.50 0.16 -2.88; Si -0.19 -2.52 -2.88; Cl 3.73 1.43 0.30; Si -0.13 2.79 -2.88; Si -2.82 0.11 -2.88; Cl -1.46 -3.76 0.31"}}, "clean_surface": {"band_edges_on_a_Γ_centred_2x2_mesh_from_the_vacuum_eV": {"r²SCAN+rVV10": [-6.15, -4.9], "HSE06+D3(BJ)": [-6.49, -4.8]}, "the_same_at_the_k_points_of_the_adatom's_runs,_which_can_miss_the_edges": {"r²SCAN+rVV10": [-6.22, -4.71], "HSE06+D3(BJ)": [-6.55, -4.6]}}, "free_atom": {"moment_muB": {"r²SCAN+rVV10": 1.0, "rev-vdW-DF2": 1.0, "PBEsol": 1.0, "HSE06+D3(BJ)": 1.0}}, "notes_on_the_results": {"doubts": ["r²SCAN+rVV10 converged on a lower minimum than the one given, which the search's last paths don't include, so it may have missed a lower site.", "On the corrected potential, an endless route that avoids the lowest site has its top above that site by only 0.30 eV in r²SCAN+rVV10. So diffusion over long distances may need less than the barrier here, which includes leaving that site.", "The search met a structure in which the atom has gone beneath the surface, or displaced or reacted with its atoms, and which is 0.79 eV lower in r²SCAN+rVV10. So any barriers are those of a metastable adatom, and the barrier to that structure, which wasn't calculated, may be lower.", "At the rearranged structure an atom far from the adatom has moved by 0.7 Å, so its energy probably depends on the cell's size.", "In r²SCAN+rVV10 the lowest site and saddle of the hop have partly filled or nearly touching levels, so the energy and moment there may depend on the cell and the k-mesh, and no polaron was sought.", "For the lowest site, the program warned in HSE06+D3(BJ) that D3's coefficients switch near this geometry, which affects the adsorption energy.", "In HSE06+D3(BJ) the lowest site and saddle of the hop have partly filled or nearly touching levels, so the energy and moment there may depend on the cell and the k-mesh, and no polaron was sought."]}, "run_times": ["r²SCAN+rVV10 relaxation of a clean slab (80 atoms): 61 s on 16 vCPUs (AMD EPYC).", "search for sites and paths on the learned potential PET-MAD-S v1.6.0 (81 atoms): 278 s on 8 vCPUs (AMD EPYC).", "r²SCAN+rVV10 single points that steer the search in the DFT code, 11 runs (81 atoms): 25 to 109 s each on 16 vCPUs (AMD EPYC, Intel Xeon, Intel Xeon 6975P-C).", "search for sites and paths on the learned potential PET-MAD-S v1.6.0, corrected to the DFT points so far, 4 runs (81 atoms): 247 to 501 s each on 8 vCPUs (AMD EPYC).", "r²SCAN+rVV10 points that settle a minimum, and its search for lower states, in the DFT code, 6 runs (81 atoms): 200 to 873 s each on 16 vCPUs (AMD EPYC, Intel Xeon).", "r²SCAN+rVV10 points that settle a saddle, and its search for lower states, in the DFT code, 3 runs (81 atoms): 213 to 483 s each on 16 vCPUs (AMD EPYC, Intel Xeon).", "search for sites between the caps, on the learned potential PET-MAD-S v1.6.0 (81 atoms): 70 s on 16 vCPUs (AMD EPYC).", "search for sites between the caps, on the learned potential PET-OMat-S v1.0.0 (81 atoms): 50 s on 16 vCPUs (AMD EPYC).", "r²SCAN+rVV10 single point of a clean slab, with the search for lower states, in the DFT code (80 atoms): 48 s on 16 vCPUs (AMD EPYC).", "r²SCAN+rVV10 states of a free atom in the DFT code (1 atoms): 249 s on 8 vCPUs (AMD EPYC).", "r²SCAN+rVV10 single point of a clean slab, for its band edges, in the DFT code (80 atoms): 9 s on one H200.", "r²SCAN+rVV10 single points for the adatom's vibrations in the DFT code, 2 runs (81 atoms): 81 to 128 s each on 16 vCPUs (AMD EPYC, AMD EPYC 9755).", "rev-vdW-DF2 relaxation of a clean slab, 2 runs (80 atoms): 29 to 65 s each on 16 vCPUs (AMD EPYC).", "rev-vdW-DF2 single point of a clean slab, with the search for lower states, in the DFT code (80 atoms): 61 s on 16 vCPUs (AMD EPYC).", "rev-vdW-DF2 states of a free atom in the DFT code (1 atoms): 164 s on 8 vCPUs (AMD EPYC).", "rev-vdW-DF2 points that settle a minimum, and its search for lower states, in the DFT code (81 atoms): 174 s on 16 vCPUs (AMD EPYC 9755).", "rev-vdW-DF2 points that settle a saddle, and its search for lower states, in the DFT code, 3 runs (81 atoms): 136 to 196 s each on 16 vCPUs (AMD EPYC, Intel Xeon).", "PBEsol relaxation of a clean slab, 2 runs (80 atoms): 17 to 48 s each on 16 vCPUs (AMD EPYC).", "PBEsol single point of a clean slab, with the search for lower states, in the DFT code (80 atoms): 51 s on 16 vCPUs (AMD EPYC).", "PBEsol states of a free atom in the DFT code (1 atoms): 78 s on 8 vCPUs (AMD EPYC).", "PBEsol points that settle a minimum, and its search for lower states, in the DFT code (81 atoms): 144 s on 16 vCPUs (Intel Xeon).", "PBEsol points that settle a saddle, and its search for lower states, in the DFT code, 3 runs (81 atoms): 84 to 157 s each on 16 vCPUs (AMD EPYC, AMD EPYC 9755).", "HSE06+D3(BJ) single point of a clean slab, with the search for lower states, in the DFT code (80 atoms): 27 s on one H200.", "HSE06+D3(BJ) states of a free atom in the DFT code (1 atoms): 80 s on 8 vCPUs (AMD EPYC).", "HSE06+D3(BJ) single point of a clean slab, for its band edges, in the DFT code (80 atoms): 8 s on one H200.", "HSE06+D3(BJ) single points, with the search for lower states, in the DFT code (81 atoms): 34 s on one H100."]}